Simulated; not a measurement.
{"formula": "Zn3(AsO4)2·8H2O", "space_group": "C2/m", "property": "Bader charges", "method": {"name": "r²SCAN+rVV10, with Bader's analysis of the density", "program": "our DFT code", "known_error": "In our tests on over 100 crystals, our DFT code's and VASP's mean charges of an element differed by 0.01 e in the median, and by about 0.3 e at most, in perchlorates, where our DFT code's match a calculation with all the electrons."}, "notes": ["A Bader charge is not an oxidation state: in a salt it's usually smaller, and in an alloy it also counts how the atoms share the space.", "Our own script averages the atoms' charges, and gives any maximum of the density on a bond between two like atoms of a non-metal or metalloid to those atoms.", "The remaining notes are on the crystal's structure and ground state.", "The gap in r²SCAN+rVV10 is typically 20 to 30% too narrow, by our tests."], "caution": "The crystal's structure or ground state is in some doubt; see the notes after the results.", "structure": {"cell": {"a": 10.18, "b": 13.063, "c": 4.724, "beta": 105.2}, "sites": [["Zn", "2a", 0, 0, 0], ["Zn", "4g", 0, 0.3816, 0], ["H", "8j", 0.0346, 0.2132, 0.2813], ["H", "8j", 0.1224, 0.083, 0.64], ["H", "8j", 0.1261, 0.2965, 0.4869], ["H", "8j", 0.1879, 0.1322, 0.9509], ["As", "4i", 0.315, 0, 0.3742], ["O", "4i", 0.1474, 0, 0.3804], ["O", "4i", 0.4063, 0, 0.7279], ["O", "8j", 0.0992, 0.1176, 0.8077], ["O", "8j", 0.1003, 0.2684, 0.2865], ["O", "8j", 0.159, 0.3895, 0.7901]], "relaxed_in": "r²SCAN+rVV10", "starting_structure": "a measured one from the Crystallography Open Database"}, "values": {"mean_charges_e": {"Zn": 1.42, "H": 0.64, "As": 2.8, "O": -1.25}, "mean_basin_volumes_Å3": {"Zn": 8.7, "H": 1.6, "As": 7.5, "O": 14.7}}, "ground_state": {"method": "r²SCAN+rVV10", "program": "our DFT code", "energy_above_hull_meV_per_atom": 0, "magnetic_order": "none"}, "notes_on_the_results": {"notes": ["The remaining notes are on the crystal's structure and ground state.", "Learned potentials relaxed some other structures of this formula and put them higher, and DFT didn't calculate them, so one may still be lower."]}, "run_times": {"this_property": ["Our DFT code, r²SCAN+rVV10 single point with Bader charges (37 atoms, 144 k-points): 19 s on 16 vCPUs (AMD EPYC)."]}}